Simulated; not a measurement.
{"formula": "RhSb3", "space_group": "Im-3", "property": "relaxed structure and ground state", "method": {"name": "vdW-DF3-opt2", "program": "VASP 6.6.1", "in_general": "The crystal is relaxed with density functional theory in VASP, a plane-wave PAW code, using vdW-DF3-opt2, a nonlocal van der Waals functional, with spin. DFT starts from a learned potential's guess (PET-MAD or PET-OMat) where that lies near the starting structure, and from the starting structure too where the guess goes far. A few collinear magnetic orders are tried wherever a moment survives, and the relaxation keeps the starting symmetry unless such an order lowers it. All this is at 0 K, for perfectly ordered crystals, without zero-point energy, spin–orbit coupling or a Hubbard U. VASP gives the energies, forces and stresses, and our own optimiser moves the atoms and the cell, with the stress corrected for the finite cutoff."}, "values": {"volume_Å3_per_atom": 25.35, "density_g_per_cm3": 7.67, "formation_energy_eV_per_atom": -0.353, "band_gap_eV": 0.0, "magnetic_order": "none"}, "structure": {"cell": {"a": 9.327}, "sites": [["Rh", "8c", 0.25, 0.25, 0.25], ["Sb", "24g", 0, 0.1547, 0.3394]], "relaxed_in": "vdW-DF3-opt2", "starting_structure": "a measured one from the Crystallography Open Database", "before_relaxation": {"space_group": "Im-3", "cell": {"a": 9.232}, "sites": [["Rh", "8c", 0.25, 0.25, 0.25], ["Sb", "24g", 0, 0.1517, 0.342]]}}, "measured": ["Measured at an unlisted temperature: a = 9.232 Å (Acta Chemica Scandinavica A 28, 99, 1974; COD 9015265). The relaxed volume is 3.1% larger. In the measured cell, the relaxed fractional coordinates put every atom within 0.04 Å of its measured place."], "notes_on_the_results": {"notes": ["Relaxed RhSb₃: space group Im-3, 16 atoms in the primitive cell, 25.35 Å³ per atom, 7.67 g/cm³", "Neighbours: Rh has 6 Sb at 2.63 Å [octahedron, angles 85 to 95°]. Sb has 2 Rh at 2.63 Å and 2 Sb at 2.89 and 3.00 Å.", "Formation energy: −0.353 eV per atom, from fcc Rh (space group Fm-3m) and rhombohedral Sb (space group R-3m).", "Magnetism: no moments survive from a start with parallel spins.", "Band gap (vdW-DF3-opt2): none, or under 0.05 eV, as the valence and conduction bands touch or nearly do. They are at most 0.01 eV apart, and the search goes no further. The density of states at the Fermi level, averaged over about 0.1 eV, is under 0.02 per eV per atom."]}, "run_times": {"this_calculation": ["VASP, vdW-DF3-opt2 single point, 2 runs (16 atoms): 2.4 min (3×3×3 k-mesh, spin-polarised, light settings) and 2.6 min (5×5×5 k-mesh) on 32 vCPUs (AMD EPYC).", "The learned potential PET-OMat, finite-difference Hessian to precondition DFT's relaxation (16 atoms): 13 s on 4 vCPUs (AMD EPYC).", "VASP, vdW-DF3-opt2 relaxation (16 atoms, 4×4×4 k-mesh, 3 steps): 5.2 min on 32 vCPUs (AMD EPYC).", "VASP, vdW-DF3-opt2 single point with band energies (16 atoms, 5×5×5 k-mesh, bands at 85 k-points): 16 min on 32 vCPUs (AMD EPYC).", "Together these used 14 vCPU-hours."]}}